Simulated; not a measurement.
{"formula": "Nb2CoIr9", "space_group": "P4/mmm", "property": "Bader charges", "method": {"name": "r²SCAN, with Bader's analysis of the density", "program": "our DFT code", "known_error": "In our tests on over 100 crystals, our DFT code's and VASP's mean charges of an element differed by 0.01 e in the median, and by about 0.3 e at most, in perchlorates, where our DFT code's match a calculation with all the electrons."}, "notes": ["Sites are numbered by element in the order of the structure's list, and are given only where an element's atoms differ by 0.05 e or more.", "A Bader charge is not an oxidation state: in a salt it's usually smaller, and in an alloy it also counts how the atoms share the space.", "Our own script averages the atoms' charges, and gives any maximum of the density on a bond between two like atoms of a non-metal or metalloid to those atoms.", "Electrons between the atoms, as in an electride, count as an atom's unless the density has a maximum there.", "The values leave out spin–orbit coupling.", "The remaining notes are on the crystal's structure and ground state.", "r²SCAN puts the magnetic metals Cr, Fe and Co too low in energy beside many of their compounds, so one that has been made can seem unstable, most of all where that element is among its competing phases.", "r²SCAN can give a metal moments that are too large, or that the real one lacks, and can choose the wrong order."], "values": {"mean_charges_e": {"Nb": 1.67, "Co": 0.66, "Ir": -0.45}, "charges_of_unlike_sites_e": {"Ir1": -0.25, "Ir2": -0.53, "Ir3": -0.53, "Ir4": -0.41}, "mean_basin_volumes_Å3": {"Nb": 10.8, "Co": 9.6, "Ir": 15.8}}, "structure": {"cell": {"a": 3.871, "c": 11.571}, "sites": [["Nb", "2g", 0, 0, 0.3283], ["Co", "1a", 0, 0, 0], ["Ir", "1c", 0.5, 0.5, 0], ["Ir", "2e", 0, 0.5, 0.5], ["Ir", "2h", 0.5, 0.5, 0.3319], ["Ir", "4i", 0, 0.5, 0.1629]], "relaxed_in": "r²SCAN", "starting_structure": "a calculated one from the Alexandria database"}, "ground_state": {"method": "r²SCAN", "program": "our DFT code", "energy_above_hull_meV_per_atom": 35, "magnetic_order": "antiferromagnetic"}, "run_times": {"this_property": ["Our DFT code, r²SCAN single point with Bader charges (24 atoms, 324 k-points, spin-polarised): 2.0 min on 16 vCPUs (Intel Xeon)."]}}